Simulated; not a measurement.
{"formula": "Sr4GeAs4", "space_group": "P-43n", "property": "orbital make-up of the electronic states", "method": {"name": "r²SCAN+rVV10, with Löwdin's projections of the states", "program": "our DFT code", "known_error": "In our tests on 61 crystals, our DFT code and VASP agreed within 0.05 eV on a centre and 1 point on a share nine times in ten, but another choice of orbitals often changes a share by 10 to 60% of itself, and typically moves a centre by 0.1 eV, or by 0.3 for an early metal's d and 0.7 for a metal's p."}, "notes": ["Our DFT code projects the states on free atoms' orbitals, made orthogonal by Löwdin's method, and our own script averages over energy, so counts and shares are approximate.", "A shell's centre is the mean energy of the middle 80% of its filled states, over all its element's atoms, and its marks are the means around their 10% and 90% points. Its count includes its share of the bonds, so a formally empty shell has one too.", "Energies are from the valence-band top, and states are counted down to −17 eV. A shell may have gaps between its marks, so its centre is a mean and needn't be a level. Weight in a distant band can pull a mark far out, and the centre too.", "The shares of the highest filled and the lowest empty state are means over any states that are degenerate with them. Those within 0.3 eV can differ, since a flatter band nearby can outweigh that state.", "The rest of the states lies in shells that aren't named, such as most elements' outer s, or in no orbital, as between the atoms. Most metals' empty p shells aren't projected on, so their neighbours' counts and shares take in part of that weight.", "The empty d shell of Sr is projected on for the shares, and not for the counts.", "The d shell of Sr is wide enough to take in part of the neighbours' states, so its weight in the filled states can be too high."], "caution": "The crystal's structure or ground state is in some doubt; see the notes after the results.", "values": {"filled_shells": {"Ge 4s": {"electrons_per_atom": 1.3, "centre_eV": -9.45, "lower_mark_eV": -11.8, "upper_mark_eV": -6.7}, "Ge 4p": {"electrons_per_atom": 2.6, "centre_eV": null, "lower_mark_eV": null, "upper_mark_eV": -2.6}, "As 4s": {"electrons_per_atom": 1.7, "centre_eV": -9.66, "lower_mark_eV": -11.2, "upper_mark_eV": -6.1}, "As 4p": {"electrons_per_atom": 4.5, "centre_eV": -1.47, "lower_mark_eV": -3.6, "upper_mark_eV": -0.4}}, "shares_within_0.3_eV_of_the_valence_band_top_percent": {"As 4p": 86, "Sr 4d": 10, "the rest": 3}, "shares_within_0.3_eV_of_the_conduction_band_bottom_percent": {"Sr 4d": 49, "As 4p": 30, "Ge 4s": 10, "Ge 4p": 2, "As 4s": 2, "the rest": 7}, "shares_of_the_highest_filled_state_percent": {"As 4p": 93, "Sr 4d": 4, "the rest": 2}, "shares_of_the_lowest_empty_state_percent": {"Sr 4d": 55, "As 4p": 29, "Ge 4s": 8, "As 4s": 1, "Ge 4p": 1, "the rest": 6}}, "structure": {"cell": {"a": 12.785}, "sites": [["Sr", "8e", 0.1436, 0.1436, 0.1436], ["Sr", "24i", 0.0977, 0.3566, 0.8686], ["Ge", "2a", 0, 0, 0], ["Ge", "6c", 0.25, 0.5, 0], ["As", "8e", 0.3896, 0.3896, 0.3896], ["As", "24i", 0.1084, 0.3541, 0.6196]], "relaxed_in": "r²SCAN+rVV10", "starting_structure": "a calculated one from the Materials Project"}, "ground_state": {"method": "r²SCAN+rVV10", "program": "our DFT code", "energy_above_hull_meV_per_atom": 0, "magnetic_order": "none"}, "notes_on_the_results": {"notes": ["Part of Ge 4p lies far down, among the s bands, which pull its lower mark down to −9.9 eV, and can pull its centre too, which comes out at −4.78 eV, so neither is given as a value.", "The remaining notes are on the crystal's structure and ground state.", "At its size, the gap in r²SCAN+rVV10 is typically 20 to 40% too narrow, by our tests, and can be under half the real one."]}, "run_times": {"this_property": ["Our DFT code, r²SCAN+rVV10 single point with density of states, 2 runs (72 atoms, 3×3×3 k-mesh, 5×5×5 k-mesh for the density of states): 13 to 15 min each on 16 vCPUs (AMD EPYC).", "Of these, the runs added for the analysis of the shells (methods run: r²SCAN+rVV10) used 3.6 vCPU-hours.", "Of these, the runs added for the analysis of the band edges (methods run: r²SCAN+rVV10) used 3.9 vCPU-hours.", "A calculation may also rest on runs that weren't added for it."]}}